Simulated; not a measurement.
{"formula": "Ge3N4", "space_group": "P6_3/m", "property": "point defect", "of": {"defect": "C on N's site", "site": ["N", "6h", 0.3306, 0.3028, 0.25]}, "method": {"name": "r²SCAN supercell at one k-point, searched from several starting structures in PBEsol, corrected for its size, and set against HSE06's band edges", "program": "VASP 6.6.1, with our DFT code for the band edges and the permittivity, and pydefect 0.10.1 for the correction", "known_error": "Twenty-four acceptors' levels were 0.26 eV from measured ones on average, and mostly too deep; formation energies were 0.5 eV off for Schottky and Frenkel pairs, nearly all in halides, and a like calculation of neutral oxygen vacancies was 0.8 eV off."}, "notes": ["The remaining notes are on the crystal's structure and ground state.", "The gap in r²SCAN is typically 20 to 30% too narrow, by our tests."], "caution": "Some of these results are doubtful; see the notes after them.", "values": {"host_band_gap_eV": 3.7, "stable_charges": [0, -1], "transition_levels": [{"charges": "0/-1", "above_valence_band_eV": 1.89, "below_conduction_band_eV": 1.81}], "formation_energy_with_fermi_level_at_valence_band_top_eV": {"0": 2.48, "-1": 4.37}, "formation_energy_with_fermi_level_in_mid_gap_eV": 2.48, "growth_for_these_energies": {"chemical_potentials_from_elements_at_0_K_eV": {"C": 0.0, "N": -0.29}, "in_equilibrium_with": ["elemental C", "elemental Ge"]}, "unpaired_electrons": {"0": 1, "-1": 0}, "capture_of_a_carrier": {"charge_before": -1, "captures": "hole", "zero_phonon_line_eV": 1.89, "relaxation_energy_eV": 0.65, "mean_phonon_energy_meV": 62, "huang_rhys_factor": 10.5, "classical_barrier_to_nonradiative_capture_eV": 0.6, "emission_peak_if_radiative_eV": 1.24, "emission_width_at_300_K_eV": 0.52}}, "structure": {"cell": {"a": 8.044, "c": 3.08}, "sites": [["Ge", "6h", 0.1714, 0.4063, 0.25], ["N", "2c", "1/3", "2/3", 0.25], ["N", "6h", 0.3306, 0.3028, 0.25]], "relaxed_in": "r²SCAN", "starting_structure": "a calculated one from the Materials Project"}, "ground_state": {"method": "r²SCAN", "program": "our DFT code", "energy_above_hull_meV_per_atom": 0, "magnetic_order": "none"}, "notes_on_the_results": {"notes": ["Charges from +1 to −1 were calculated, in a supercell of 84 atoms whose images lie 10.1 Å apart. There, at one mean-value k-point, away from Γ, VASP relaxed ten defect structures with PBEsol, and then, with r²SCAN, the best at each charge that the defect held. A relaxation stops, often at its first step in the second functional, once it is predicted to gain under 4 meV more in the first or 8 meV in the second, and that gain is counted. One that runs out of steps may have up to 50 meV left. The size correction (after Kumagai and Oba) uses a static permittivity of 9.2 to 9.4 by axis. Of two sites it is on the one that is lowest at a charge of −1, by 0.33 eV in PBEsol. Its other charges were started only there, and on another site its levels may differ.", "Aligned by the mean electrostatic potential, HSE06's valence-band top lies 0.63 eV below r²SCAN's, and its conduction-band bottom 0.33 eV above r²SCAN's, whose gap is 2.74 eV with the supercell's settings. Unless it is said below, a deep level stays put while those edges move, so its depth changes by that edge's shift.", "At a charge of −1, it has 3 Ge at 1.84 Å, where N had 3 Ge at 1.84 Å. At a charge of 0, with one unpaired electron and 69% of the atoms' spin on one C, it has 3 Ge at 1.89 Å, where N had 3 Ge at 1.84 Å.", "By these energies the crystal can't form from N₂ at 1000 K and 1 bar (−1.03 eV for N), so the growth that needs the least of that gas is taken, whether or not it is the best.", "At a charge of −1 the defect can capture a hole from the valence-band top, which frees 1.89 eV. The atoms then move, by 1.5 amu^½ Å in mass-weighted distance, and give 0.65 eV to phonons, so the emission peaks at 1.24 eV. Of that relaxation, 0.20 eV is the correction for the cell's size, mostly for the ions' polarisation beyond it. The motion and its forces are only those within the cell. By the forces that set off that motion, the phonons' mean energy is 62 meV, and so the Huang–Rhys factor is 11. That makes the band 0.47 eV wide at half its height in the cold, and 0.52 eV at 300 K. The two states' parabolas cross 0.60 eV up, which is the classical barrier to capture without light. Any error in HSE06's gap passes into these energies. Stiff modes rule the phonons' mean energy, so the Huang–Rhys factor is a lower bound. The hole is taken from its band's edge, though by this method it first traps itself in this crystal, by 0.29 eV, which would lower the zero-phonon line by as much. In our tests in GaN, this method's emission peaks were 0.15 to 0.9 eV too low.", "With the Fermi level at the valence-band top, the formation energy is 3.60 eV at a charge of +1. By these runs that charge is never stable, and in a larger cell the defect may not keep it.", "Only the nearest neighbours are listed, so longer bonds may be left out. HSE06 often makes so wide a gap too narrow, by a few tenths of an eV or, in the widest, by over 2 eV, so levels may lie further from one edge or both than is given, and one just inside the true gap may be missed. The edges' error also passes into the formation energies of charged states, and of those with a shallow or localised carrier."]}, "run_times": {"this_property": ["Our DFT code, r²SCAN single point (14 atoms, 72 k-points): 7 s on 4 vCPUs (AMD EPYC).", "Our DFT code, HSE06 single point (14 atoms, 72 k-points): 19 s on 16 vCPUs (AMD EPYC).", "Our DFT code, r²SCAN single point with band energies (14 atoms, 160 k-points, bands at 4 k-points): 11 s on 4 vCPUs (AMD EPYC).", "Our DFT code, r²SCAN DFPT Γ-point phonons, permittivity and Born charges with their ground state (14 atoms, 144 k-points, further k-points of its own for the field's response): 40 s on 16 vCPUs (AMD EPYC).", "pydefect, finite-size charge corrections, 10 runs: 2 to 3 s each on 4 vCPUs (AMD EPYC), summing to 25 s.", "Its runs, timed or not, include those on the perfect crystal, and any on an element, but not those behind its hull of competing phases."]}}